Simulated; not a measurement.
{"formula": "Gd0.375Bi0.625VO4", "space_group": "I4_1/amd", "property": "random alloy", "of": {"alloy": "Gd1-xBixVO4", "x": 0.625}, "method": {"name": "r²SCAN on a special quasirandom cell of 96 atoms, at 0 K and without the entropy of mixing; the gap is HSE06's without spin–orbit coupling, from that cell's highest filled level to its lowest empty one", "program": "The DFT code, and icet 4.0 for the arrangement"}, "notes": ["The gap is that of one small arrangement, whose outermost levels may lie on a few atoms, so it can differ in a larger cell.", "In our tests two codes' mixing energies differed by up to 1.3 meV per atom, which here would be 0.03 eV in the interaction parameter.", "r²SCAN can choose the wrong magnetic order for an end member, or give one to a crystal that really has none.", "Spin–orbit coupling is left out, which may narrow the gap.", "The distances are means over each shared site's 8 nearest atoms."], "structure": {"origin_choice": 2, "cell": {"a": 7.272, "c": 6.403}, "sites": [[{"Gd": 0.375, "Bi": 0.625}, "4a", 0, 0.75, 0.125], ["V", "4b", 0, 0.25, 0.375], ["O", "16h", 0, 0.0686, 0.2048]], "relaxed_in": "r²SCAN", "starting_structure": "one between the relaxed GdVO4 and BiVO4, both begun in the structure of GdVO4, which is a measured one from the Crystallography Open Database"}, "values": {"band_gap_eV": 4.1, "mixing_energy_meV_per_atom": 1.2, "interaction_parameter_eV_per_shared_site": 0.03, "formation_energy_eV_per_atom": -2.54, "net_spin_moment_μB_per_atom": 0.0, "mean_sizes_of_spin_moments_in_atomic_spheres_μB": {"Gd": 6.88}, "density_g_per_cm3": 5.97, "volume_Å3_per_atom": 14.11, "volume_above_vegards_law_percent": 0.0, "mean_nearest_neighbour_distances_Å": {"Gd–O": 2.41, "Bi–O": 2.44}}, "ground_state": {"method": "r²SCAN", "program": "dft", "energy_above_hull_meV_per_atom": 1}, "notes_on_the_results": {"notes": ["The cell's spins were started in the antiferromagnetic order that was found for GdVO4. No other start was tried, so a lower state may exist, and a real alloy's spins may be disordered. The mixing energy is taken from each end member's own lowest state, which for BiVO4 has no moments.", "The search for the arrangement kept half of the Bi atoms on the sites of each direction of spin, as a random alloy has them on average. The cell is partly ordered, since its pairs' correlations miss a random alloy's by up to 0.31, so its mixing energy may differ from a random alloy's.", "The structure is the supercell's average, in GdVO4's symmetry, and the atoms lie up to 0.04 Å from its sites. A learned potential took the relaxation's first steps, and DFT finished it.", "The formation energy is relative to rhombohedral Bi, ferromagnetic hcp Gd, bcc V and O₂ molecules."], "on_the_method": {"known_error": "In our tests on 35 oxides of early transition metals to which it gave over 4 eV, HSE06's gap was always wider than the measured one, mostly an edge of absorption, by 1.0 eV on average."}}, "run_times": {"this_property": ["r²SCAN single point, 10 runs (spin-polarised): from 5 s (12 atoms, 4×4×4 k-mesh) to 24 s (12 atoms, 6×6×6 k-mesh) on 4 vCPUs, summing to 2.2 min.", "r²SCAN single point (96 atoms, 3×3×3 k-mesh, spin-polarised): 12 min on 16 vCPUs (Intel Xeon).", "r²SCAN relaxation, 2 runs (12 atoms, spin-polarised, 6 steps): 19 s (4×4×4 k-mesh) and 19 s (32 k-points) on 4 vCPUs (Intel Xeon).", "r²SCAN relaxation (96 atoms, 8 k-points, spin-polarised, 5 steps): 2.7 min on 16 vCPUs (Intel Xeon).", "r²SCAN single point with band energies, 3 runs (spin-polarised): from 14 s (12 atoms, 6×6×6 k-mesh, bands at 60 k-points) to 11 min (96 atoms, 3×3×3 k-mesh, bands at 37 k-points) on 16 vCPUs, summing to 20 min.", "r²SCAN single point with band energies (12 atoms, 6×6×6 k-mesh, bands at 4 k-points, spin-polarised): 25 s on 4 vCPUs (Intel Xeon 6975P-C).", "The learned potential PET-OMat, first guess at the structure, which DFT may not use (12 atoms): 9 s on 4 vCPUs (AMD EPYC).", "r²SCAN single point, 3 runs (12 atoms): from 9 s (6×6×6 k-mesh) to 12 s (4×4×4 k-mesh, spin-polarised) on 4 vCPUs (Intel Xeon), summing to 32 s.", "r²SCAN relaxation, 3 runs (12 atoms): from 7 s (32 k-points, 2 steps) to 17 s (45 k-points, 6 steps) on 4 vCPUs (Intel Xeon), summing to 36 s.", "r²SCAN single point with band energies, 3 runs (12 atoms, 4×4×4 k-mesh): from 8 s (bands at 17 k-points) to 18 s (bands at 32 k-points) on 4 vCPUs (Intel Xeon), summing to 39 s.", "The learned potential PET-OMat, relaxations of the shaken end members, with the choice of their supercell (96 atoms): 41 s on 4 vCPUs (AMD EPYC).", "icet and the learned potential PET-OMat, search for a special quasirandom structure, and its relaxation to start DFT from, 2 runs (96 atoms): 17 to 37 s each on 4 vCPUs.", "HSE06 single point with band energies (96 atoms, 8 k-points, bands at 2 k-points, spin-polarised): 11 min on 32 vCPUs (Intel Xeon).", "Together these used 16 vCPU-hours.", "Its runs, timed or not, include those on its pure end members."]}}